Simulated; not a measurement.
{"material": "amorphous Ge₅₁Ti₄₉ oxide", "nominal_atomic_percent": {"Ge": 17.0, "O": 66.67, "Ti": 16.33}, "how_its_cells_were_made": "The learned potential PET-MAD-S 1.6 cooled 6 melts of about 100 atoms (starting temperature 3100 to 3500 K) at 68 to 77 K/ps, with its pressure corrected to DFT's, to 45% of their starting temperature, and then to 300 K in a few ps. VASP, in r²SCAN+rVV10 without spin, then relaxed each glass's atoms and volume at 0 K. Springs kept the hot anions from pairing. So fast a quench leaves more disorder than a real glass has, and the composition may really crystallise or unmix.", "cell": "Number 2 of 6. One cell's values scatter about the glass's.", "atoms_in_the_cell": {"Ge": 17, "O": 66, "Ti": 16}, "structure": {"method": "A learned potential's quench, last relaxed in r²SCAN+rVV10 by our DFT code.", "cubic_cell_side_angstrom": 11.228, "positions_angstrom": {"Ge": [[5.37, 8.65, 3.5], [1.26, 10.42, 2.09], [2.0, 3.68, 3.45], [8.05, 7.57, 2.72], [9.04, 6.18, 9.71], [10.17, 4.22, 4.57], [9.42, 10.19, 1.82], [0.52, 10.81, 7.66], [7.49, 8.33, 8.08], [7.56, 0.26, 3.85], [4.28, 5.02, 11.07], [9.82, 2.15, 10.57], [0.72, 6.37, 9.16], [10.09, 6.51, 6.76], [8.06, 10.5, 10.46], [5.81, 2.67, 4.0], [4.7, 5.41, 2.79]], "O": [[0.34, 2.24, 10.75], [10.55, 7.06, 9.95], [8.93, 9.43, 0.32], [9.33, 5.39, 8.03], [1.61, 2.95, 1.93], [5.12, 5.82, 1.15], [5.91, 4.28, 3.34], [6.49, 0.55, 6.37], [5.85, 7.79, 8.0], [3.89, 5.19, 5.85], [5.26, 2.77, 5.66], [6.39, 10.56, 10.89], [10.9, 11.07, 1.67], [7.83, 10.02, 8.74], [1.03, 9.95, 9.12], [0.48, 6.69, 7.42], [7.72, 7.59, 4.49], [9.7, 5.76, 5.26], [8.2, 0.13, 2.24], [4.53, 5.89, 9.59], [1.35, 10.03, 6.34], [0.9, 1.23, 7.94], [4.94, 8.61, 5.3], [0.65, 4.38, 4.31], [8.99, 2.75, 0.72], [4.08, 9.58, 2.78], [8.73, 10.8, 5.02], [5.81, 1.25, 9.0], [8.22, 1.59, 7.66], [10.02, 2.92, 8.95], [4.83, 6.88, 3.75], [7.11, 3.76, 7.48], [7.88, 7.46, 9.56], [10.53, 8.18, 5.43], [8.59, 4.94, 10.76], [6.14, 10.45, 4.05], [0.9, 9.43, 3.46], [9.17, 0.58, 10.2], [2.83, 2.75, 4.68], [8.86, 7.77, 7.03], [0.72, 4.69, 9.54], [3.98, 9.06, 9.91], [3.88, 11.2, 5.22], [9.28, 8.89, 3.01], [4.36, 2.84, 7.87], [6.56, 8.33, 2.22], [1.86, 3.64, 7.25], [3.73, 0.52, 10.28], [2.35, 0.41, 2.62], [4.94, 3.4, 10.86], [2.18, 7.4, 4.89], [2.07, 7.35, 9.74], [11.03, 4.72, 0.95], [4.76, 10.33, 7.79], [3.04, 5.03, 3.05], [3.34, 7.45, 7.3], [8.65, 6.26, 1.88], [4.96, 1.58, 2.95], [9.32, 3.91, 3.13], [10.04, 10.64, 7.31], [2.48, 2.86, 9.81], [1.78, 9.46, 0.73], [2.61, 4.97, 0.28], [7.42, 1.96, 4.15], [9.81, 3.22, 6.0], [7.32, 9.41, 6.5]], "Ti": [[6.15, 2.21, 7.33], [4.27, 7.5, 8.81], [5.25, 10.36, 6.09], [1.23, 3.76, 0.33], [3.76, 7.0, 5.58], [1.0, 8.75, 5.09], [8.76, 8.82, 5.28], [9.3, 4.51, 1.32], [5.06, 10.8, 9.6], [4.2, 2.26, 9.68], [8.3, 11.14, 7.05], [3.97, 0.1, 3.42], [3.42, 3.52, 6.27], [2.15, 9.13, 10.24], [1.01, 2.92, 8.68], [8.9, 3.39, 7.54]]}}, "density": {"method": "The volume that VASP's r²SCAN+rVV10 gave after the learned potential's quench.", "known_error": "It was 4% from the measured density (root mean square) in 45 oxide glasses and dense films.", "g_per_cm3": 3.59}, "thermal_conductivity": {"method": "Calculated by the harmonic theory of Allen and Feldman, in r²SCAN+rVV10 without spin, by our plane-wave PAW DFT code. That relaxed the cell's atoms again at its volume, to 0.003 eV/Å, and found its force constants by perturbation theory, at 500 eV and Γ. They were interpolated to 4×4×4 wavevectors, with the long-ranged forces of the Born charges. A mode's diffusivity sums its couplings to the others by the heat flux, and we gave that sum's delta function a Gaussian's standard deviation of 1.2 meV, which is four spacings of the lower half of the modes. The modes have Bose–Einstein statistics, and the structure is frozen at every temperature. Anharmonicity, the long free paths of sound waves, any electrons' heat and a film's interfaces are left out.", "known_error": "It usually reads low, and it failed its check on films. For about 55 bulk oxide glasses at room temperature, it gave a median 0.8 of the measured value, and 0.65 to 1.1 for eight in ten. About a quarter of those were measured as diffusivities, which we multiplied by our own heat capacities. For 19 oxide and nitride films the median was 0.8 too, but that range was 0.5 to 1.6, and it predicted the changes between one laboratory's films no better than assuming none. In–Zn and In–Ga–Zn oxides read 0.45 to 0.75, and no oxide of Hf or Zr could be checked. Other temperatures are nearly unchecked, and the cold values can be much lower still, as Si₃N₄'s was at 100 K.", "at_300_k_w_per_m_k": 0.752, "along_x_y_and_z_at_300_k_w_per_m_k": [0.7, 0.742, 0.813], "by_temperature_w_per_m_k": {"100 K": 0.419, "150 K": 0.552, "200 K": 0.641, "250 K": 0.705, "300 K": 0.752, "400 K": 0.814, "500 K": 0.852, "600 K": 0.875}}, "dielectric_response": {"method": "Perturbation theory in r²SCAN+rVV10 by our DFT code, on a shifted 2×2×2 mesh, with the ions' part from the harmonic modes at Γ. One soft mode can dominate that part in a cell.", "known_error": "These weren't themselves checked against measurements. In 356 oxide cells both constants were a median 2% above those of a method in VASP, whose static constant erred by about 25% against measured oxides. That one was 1.6 to 1.8 times too high for five of nine films with much La or Zr, and only 0.4 to 0.6 of the four highest measured constants, those of Nb₂O₅, SrTa₂O₆, LaLuO₃ and a bismuth borate.", "electronic_dielectric_constant": 3.51, "static_dielectric_constant": 10.4, "mean_born_charges_e": {"Ge": 3.7, "O": -2.05, "Ti": 4.52}}, "run_times": ["r²SCAN+rVV10 relaxation, perturbation theory with a field and Allen–Feldman sums in our DFT code (99 atoms): 617 s on 16 vCPUs (AMD EPYC)."]}